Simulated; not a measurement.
{"formula": "PrRu4As12", "space_group": "Im-3", "property": "optical response and colour of a metal", "method": {"name": "r²SCAN", "program": "our DFT code", "known_error": "In our tests on 21 metals, its reflectance near 633 nm missed the measured one by 4 percentage points in the median, but by 19 to 28 in copper, TiN and AuAl₂, and in an earlier test by 38 in VN."}, "notes": ["The spectrum is that of independent particles, without local fields or spin–orbit coupling. The free electrons' damping isn't calculated, but taken as 0.1 eV. The transitions between bands are smeared by 0.1 eV, and their lifetimes, which would smooth peaks and dips, are left out.", "A reflectance is a flat surface's at normal incidence, and the colour is that of its mirror reflection in daylight. They and ε are means over polarisations. The film is free-standing and has that mean ε, and the sunlight is AM1.5G. The sphere is far smaller than the wavelength, and a value for a range is a mean over photon energy.", "The 4f electrons of Pr are held in the core, so every transition from or to them is missing.", "The lowest plasmon is taken as the first energy at which ε₁ rises through zero with an ε₂ under 2, or under 5 if that zero is sharp. The strongest peak of energy loss can lie far higher. Over 8 eV ε₁ often grazes zero, so the plasmon can be many eV wide, and another zero could have counted. Its energy hasn't been tested against measurement.", "The remaining notes are on the crystal's structure and ground state.", "Pr is calculated as trivalent, with its 4f electrons held in the core, so their moment and levels are left out. Its PAW file is pslibrary's, regenerated with an added f projector that was set by agreement with VASP."], "structure": {"cell": {"a": 8.541}, "sites": [["Pr", "2a", 0, 0, 0], ["Ru", "8c", 0.25, 0.25, 0.25], ["As", "24g", 0, 0.1496, 0.3499]], "relaxed_in": "r²SCAN", "starting_structure": "a calculated one from the Materials Project"}, "values": {"unscreened_plasma_energy_of_free_electrons_eV": 1.57, "lowest_plasmon_eV": 18.91, "interband_onset_eV": null, "reflectance_percent": {"450 nm": 48, "550 nm": 47, "633 nm": 47, "650 nm": 47}, "permittivity_at_633_nm": {"ε1": 20, "ε2": 16}, "interband_ε2": {"0.5 eV": 21, "0.75 eV": 6.9, "1 eV": 5.4, "1.25 eV": 6.5, "1.5 eV": 14, "2 eV": 16, "3 eV": 22, "5 eV": 14}, "colour_CIELAB": {"L*": 74, "a*": 0, "b*": -1, "C*": 1}, "sunlight_absorbed_by_an_opaque_piece_percent": 54, "daylight_through_a_10_nm_film_percent": 22, "absorption_of_a_small_sphere_in_water_um2_per_um3": {"400 to 700 nm": 6.1, "700 to 1350 nm": 1.8}, "mean_interband_ε2_from_800_to_2500_nm": 8.5}, "ground_state": {"method": "r²SCAN", "program": "our DFT code", "energy_above_hull_meV_per_atom": 1, "magnetic_order_without_4f_moments": "none"}, "notes_on_the_results": {"notes": ["The mean ε₁ first rises through zero at 0.20 eV, but with an ε₂ of 34 that is too damped to count as a plasmon. The lowest zero that is sharp, or has little loss, is the plasmon at 18.91 eV.", "Up to 8 eV, the mean ε₂ of the transitions between bands has a local peak of 28 at 3.6 eV. It is already over 1 at 0.3 eV, the lowest energy that is looked at, so no onset is given. A clear window, in which it stays under 1 just above the plasmon, is looked for only where the plasmon lies under 5 eV.", "The absorption of a small sphere of it in water has no strong, clear peak between 0.5 and 5 eV, but rises to 38 μm² per μm³ by 5 eV. The sphere's plasmon needs ε₁ near −3.5 and a small ε₂."]}, "run_times": {"this_property": ["Our DFT code, r²SCAN single point with independent-particle optics (17 atoms, 6×6×6 k-mesh, 244 bands, k·p interpolation between the k-points): 2.1 min on 4 vCPUs (AMD EPYC)."]}}